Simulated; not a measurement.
{"formula": "Ca2CuZn2P3", "space_group": "P6_3/mmc", "property": "surface energy and band edges", "of": {"face": "(1 1 -2 0)", "termination": "Ca2CuZn2P3, with Ca2CuZn2P3 at 2.01 Å beneath it as cut"}, "method": {"name": "r²SCAN on a slab, with HSE06 for the band edges that are marked so", "program": "dft", "known_error": "In our tests on ten faces, ionisation energies were on average 0.4 eV off in HSE06 and 0.8 in r²SCAN, and up to 1.1 and 1.7 too low (MgO), and seven faces' affinities 0.3 and 0.4 eV off on average, and up to 0.9 and 1.2; the surface energy is untested."}, "notes": ["The cut breaks 10.7 Ca–P (2.93 to 3.04 Å), 5.4 Zn–P (2.42 Å) and 2.7 Cu–P (2.32 Å) bonds per nm², besides 2.7 Zn–Zn (2.95 Å) contacts, for the two new faces together.", "The slab is bare and stoichiometric. A learned potential (PET-OMat) chose its cut and starting positions, from which r²SCAN relaxed it, with its middle held. A reconstruction may have been missed."], "caution": "The crystal's structure or ground state is in some doubt; see the notes after the results.", "structure": {"cell": {"a": 4.015, "c": 21.465}, "sites": [["Ca", "4e", 0, 0, 0.1586], ["Cu", "2c", "1/3", "2/3", 0.25], ["Zn", "4f", "1/3", "2/3", 0.5424], ["P", "2d", "1/3", "2/3", 0.75], ["P", "4f", "1/3", "2/3", 0.0749]], "relaxed_in": "r²SCAN", "starting_structure": "a measured one from the Crystallography Open Database", "slab": {"atoms": 144, "thickness_A": 18.1, "surface_cell": {"a": 6.95, "b": 21.47, "gamma": 90.0}}}, "values": {"surface_energy_J_per_m2": 1.0, "ionisation_energy_eV": 3.55, "electron_affinity_eV": 3.12, "ionisation_energy_hse06_eV": 3.77, "electron_affinity_hse06_eV": 2.89, "gap_at_face_eV": 0.43, "tensile_surface_stress_averaged_over_directions_N_per_m": 0.2, "outer_atoms_move_out_from_slab_middle_A": {"Ca": -0.07, "Cu": -0.23, "Zn": -0.3, "P": 0.06}}, "ground_state": {"method": "r²SCAN", "program": "dft", "energy_above_hull_meV_per_atom": 0, "magnetic_order": "none"}, "notes_on_the_results": {"notes": ["The remaining notes are on the crystal's structure and ground state.", "In r²SCAN, a gap as narrow as this crystal's is often half the real one, or less."]}, "run_times": {"this_property": ["The learned potential PET-OMat, first guess at the structure, which DFT may not use (16 atoms): 7 s on 4 vCPUs (AMD EPYC).", "The learned potential PET-OMat, screening and relaxations of candidate slabs, 3 runs (at most 128 atoms): from 46 s (1 face) to 6.2 min (14 faces) on 16 vCPUs (AMD EPYC), summing to 8.7 min.", "r²SCAN relaxation in a fixed cell, 2 runs (36 k-points, cell with vacuum): 21 s (16 atoms, 4 steps) and 31 s (32 atoms, 2 steps) on 4 vCPUs (Intel Xeon).", "r²SCAN relaxation in a fixed cell, 5 runs (cell with vacuum): from 58 s (64 atoms, 6 k-points, 6 steps) to 3.1 min (96 atoms, 18 k-points, 5 steps) on 16 vCPUs, summing to 10 min.", "r²SCAN single point, 5 runs: from 5 s (16 atoms, 16 k-points, cell with vacuum) to 33 s (16 atoms, 170 k-points) on 4 vCPUs, summing to 99 s.", "r²SCAN single point, 7 runs: from 18 s (64 atoms, 5 k-points, cell with vacuum) to 3.2 min (144 atoms, 10 k-points, cell with vacuum) on 16 vCPUs, summing to 12 min.", "r²SCAN single point with band energies, 2 runs: 11 s (16 atoms, 98 k-points, bands at 1 k-point) and 91 s (32 atoms, 49 k-points, bands at 16 k-points, cell with vacuum) on 4 vCPUs (Intel Xeon).", "r²SCAN single point with band energies (144 atoms, 10 k-points, bands at 10 k-points, cell with vacuum): 3.2 min on 16 vCPUs (AMD EPYC).", "HSE06 single point with band energies (16 atoms, 98 k-points, bands at 1 k-point): 33 s on 16 vCPUs (Intel Xeon).", "HSE06 single point, 3 runs (cell with vacuum): from 14 s (16 atoms, 16 k-points) to 5.3 min (96 atoms, 3 k-points) on 16 vCPUs (Intel Xeon), summing to 10 min.", "Together these used 12 vCPU-hours.", "These runs were for 3 cuts of its faces together."]}}